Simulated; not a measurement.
{"formula": "Ta3SiTe6", "space_group": "Pnma", "property": "band gap", "method": {"name": "HSE06, without phonons or spin–orbit coupling", "program": "dft", "known_error": "In our tests HSE06 closed several narrow gaps, of up to 0.3 eV, and an optical one of 0.75 eV. A zero can also be false where the real crystal has a lower symmetry."}, "notes": ["The calculation keeps the crystal's symmetry, so it could miss a gap that needs orbitals or charges to order, or atoms to pair."], "structure": {"cell": {"a": 6.366, "b": 14.222, "c": 11.506}, "sites": [["Ta", "4c", 0.0303, 0.25, 0.188], ["Ta", "4c", 0.3056, 0.25, 0.5316], ["Ta", "4c", 0.3339, 0.25, 0.8358], ["Si", "4c", 0.4252, 0.25, 0.0751], ["Te", "8d", 0.1476, 0.1223, 0.998], ["Te", "8d", 0.153, 0.1171, 0.6816], ["Te", "8d", 0.2018, 0.1185, 0.3437]], "relaxed_in": "r²SCAN+rVV10", "starting_structure": "a calculated one from the Materials Project"}, "values": {"band_gap_eV": 0.0, "band_gap_with_spin_orbit_eV": null}, "ground_state": {"method": "r²SCAN+rVV10", "program": "dft", "energy_above_hull_meV_per_atom": 0, "band_gap_eV": 0.0, "band_gap_with_spin_orbit_eV": 0.0, "magnetic_order": "none"}, "notes_on_the_results": {"notes": ["HSE06 with spin–orbit coupling wasn't run, since it would probably need more memory than a run is given here.", "The remaining notes are on the crystal's structure and ground state.", "The ground state's Fermi level lies about 0.6 eV below a gap of about 0.3 eV, with 4 holes between them for every 40 atoms."]}, "run_times": {"this_property": ["HSE06 single point with band energies (40 atoms, 6 k-points, bands at 12 k-points): 8.0 min on 32 vCPUs (AMD EPYC).", "HSE06 single point (40 atoms, 6 k-points): 4.4 min on 32 vCPUs (AMD EPYC).", "Together these used 6.6 vCPU-hours."]}}